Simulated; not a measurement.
{"material": "amorphous Zn₅₁Ge₃₀W₁₉ oxide", "nominal_atomic_percent": {"Ge": 11.19, "O": 62.69, "W": 7.09, "Zn": 19.03}, "how_its_cells_were_made": "The learned potential PET-MAD-S 1.6 cooled 6 melts of about 99 atoms (starting temperature 3000 to 3400 K) at 65 to 75 K/ps, with its pressure corrected to DFT's, to 45% of their starting temperature, and then to 300 K in a few ps. VASP, in r²SCAN+rVV10 without spin, then relaxed each glass's atoms and volume at 0 K. Springs kept the hot anions from pairing. So fast a quench leaves more disorder than a real glass has, and the composition may really crystallise or unmix.", "cell": "Number 1 of 6. One cell's values scatter about the glass's.", "atoms_in_the_cell": {"Ge": 11, "O": 62, "W": 7, "Zn": 19}, "structure": {"method": "A learned potential's quench, last relaxed in r²SCAN+rVV10 by our DFT code.", "cubic_cell_side_angstrom": 10.912, "positions_angstrom": {"Ge": [[10.9, 7.6, 9.72], [1.88, 8.78, 1.29], [4.93, 1.54, 2.64], [7.15, 5.62, 10.29], [7.01, 1.73, 8.75], [9.12, 4.26, 8.37], [3.9, 4.92, 2.73], [8.21, 0.57, 0.32], [4.52, 10.16, 4.79], [5.38, 3.9, 5.53], [10.89, 4.25, 5.89]], "O": [[4.39, 8.41, 4.65], [7.85, 4.72, 4.11], [3.23, 5.13, 8.27], [2.44, 1.18, 10.12], [8.77, 1.43, 5.21], [8.55, 10.07, 10.31], [10.76, 4.31, 1.1], [3.84, 3.2, 6.12], [7.74, 0.43, 7.84], [0.31, 10.72, 9.09], [10.61, 4.48, 9.21], [0.62, 2.76, 5.19], [4.39, 1.16, 1.03], [1.05, 7.55, 5.49], [10.89, 1.49, 7.29], [5.46, 0.02, 3.47], [6.87, 1.45, 10.52], [10.01, 10.12, 6.3], [1.71, 7.85, 2.77], [8.29, 2.9, 9.0], [4.68, 7.16, 9.42], [10.11, 8.34, 8.34], [7.56, 9.89, 4.61], [5.76, 4.56, 10.11], [5.23, 10.8, 6.25], [9.54, 6.87, 10.56], [3.51, 1.93, 3.59], [2.66, 0.36, 7.45], [7.99, 5.63, 8.67], [4.41, 6.45, 2.09], [1.29, 2.15, 1.94], [5.06, 4.93, 4.12], [6.83, 7.23, 10.87], [8.85, 6.92, 5.93], [3.3, 8.25, 7.28], [2.34, 4.83, 3.54], [7.66, 0.31, 1.96], [9.32, 4.06, 6.65], [0.33, 0.39, 4.14], [4.74, 10.0, 9.26], [6.32, 8.18, 7.41], [6.39, 2.49, 5.32], [2.13, 4.15, 10.61], [3.39, 8.65, 0.4], [9.71, 6.67, 2.77], [1.7, 2.9, 8.33], [9.51, 2.69, 3.02], [9.68, 1.59, 0.38], [5.46, 2.33, 8.24], [5.94, 5.03, 6.77], [5.95, 8.79, 2.05], [6.37, 2.54, 2.49], [2.81, 10.47, 4.7], [7.89, 4.68, 0.66], [1.29, 6.61, 9.09], [0.57, 8.57, 0.13], [1.99, 10.48, 1.59], [4.21, 3.72, 1.53], [1.11, 5.07, 6.91], [8.76, 8.9, 2.09], [7.29, 7.36, 3.76], [10.5, 5.28, 4.54]], "W": [[1.65, 4.64, 8.99], [10.4, 0.85, 5.63], [10.54, 2.66, 1.61], [4.77, 8.49, 8.3], [1.49, 1.03, 8.57], [8.68, 6.25, 4.19], [7.33, 9.6, 2.85]], "Zn": [[6.16, 3.44, 0.79], [8.4, 8.34, 0.23], [2.05, 0.58, 3.17], [7.11, 0.43, 5.95], [5.37, 7.24, 3.55], [4.94, 7.53, 0.54], [2.05, 6.82, 7.04], [4.27, 1.44, 6.94], [3.68, 10.57, 0.05], [2.28, 8.64, 4.53], [1.0, 6.31, 3.69], [10.38, 8.16, 6.41], [7.19, 6.53, 7.01], [2.91, 2.53, 0.63], [7.72, 2.72, 3.91], [9.39, 10.24, 8.45], [2.48, 3.18, 4.7], [9.46, 5.7, 1.15], [4.99, 4.32, 8.38]]}}, "density": {"method": "The volume that VASP's r²SCAN+rVV10 gave after the learned potential's quench.", "known_error": "It was 4% from the measured density (root mean square) in 45 oxide glasses and dense films.", "g_per_cm3": 5.52}, "thermal_conductivity": {"method": "Calculated by the harmonic theory of Allen and Feldman, in r²SCAN+rVV10 without spin, by our plane-wave PAW DFT code. That relaxed the cell's atoms again at its volume, to 0.003 eV/Å, and found its force constants by perturbation theory, at 500 eV and Γ. They were interpolated to 4×4×4 wavevectors, with the long-ranged forces of the Born charges. A mode's diffusivity sums its couplings to the others by the heat flux, and we gave that sum's delta function a Gaussian's standard deviation of 1 meV, which is four spacings of the lower half of the modes. The modes have Bose–Einstein statistics, and the structure is frozen at every temperature. Anharmonicity, the long free paths of sound waves, any electrons' heat and a film's interfaces are left out.", "known_error": "It usually reads low, and it failed its check on films. For about 55 bulk oxide glasses at room temperature, it gave a median 0.8 of the measured value, and 0.65 to 1.1 for eight in ten. About a quarter of those were measured as diffusivities, which we multiplied by our own heat capacities. For 19 oxide and nitride films the median was 0.8 too, but that range was 0.5 to 1.6, and it predicted the changes between one laboratory's films no better than assuming none. In–Zn and In–Ga–Zn oxides read 0.45 to 0.75, and no oxide of Hf or Zr could be checked. Other temperatures are nearly unchecked, and the cold values can be much lower still, as Si₃N₄'s was at 100 K.", "at_300_k_w_per_m_k": 0.629, "along_x_y_and_z_at_300_k_w_per_m_k": [0.594, 0.679, 0.615], "by_temperature_w_per_m_k": {"100 K": 0.386, "150 K": 0.489, "200 K": 0.553, "250 K": 0.597, "300 K": 0.629, "400 K": 0.671, "500 K": 0.695, "600 K": 0.71}}, "dielectric_response": {"method": "Perturbation theory in r²SCAN+rVV10 by our DFT code, on a shifted 2×2×2 mesh, with the ions' part from the harmonic modes at Γ. One soft mode can dominate that part in a cell.", "known_error": "These weren't themselves checked against measurements. In 356 oxide cells both constants were a median 2% above those of a method in VASP, whose static constant erred by about 25% against measured oxides. That one was 1.6 to 1.8 times too high for five of nine films with much La or Zr, and only 0.4 to 0.6 of the four highest measured constants, those of Nb₂O₅, SrTa₂O₆, LaLuO₃ and a bismuth borate.", "electronic_dielectric_constant": 3.57, "static_dielectric_constant": 11.3, "mean_born_charges_e": {"Ge": 3.39, "O": -1.86, "W": 4.89, "Zn": 2.3}}, "run_times": ["r²SCAN+rVV10 relaxation, perturbation theory with a field and Allen–Feldman sums in our DFT code (99 atoms): 585 s on 16 vCPUs (AMD EPYC)."]}